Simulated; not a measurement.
{"formula": "Mg2SbN", "space_group": "P6_3/mmc", "property": "plasma frequency and Fermi velocity", "method": {"name": "r²SCAN", "program": "The DFT code and BoltzTraP2 26.3.1", "known_error": "In our tests on 28 metals, its plasma frequencies missed the measured ones by 13% in the median and were mostly too high, most of all in the magnets Fe and FeSn, at 1.7 and 2.6 times the measured."}, "notes": ["BoltzTraP2 interpolated the bands from 770 irreducible k-points. The sums over the Fermi surface are at 300 K, without spin–orbit coupling. The plasma frequency is Drude's, unscreened. All electrons are taken to have one mean free path λ, which isn't calculated. Correlations that make electrons heavier are left out."], "caution": "Some of these results are doubtful; see the notes after them.", "structure": {"cell": {"a": 3.248, "c": 14.603}, "sites": [["Mg", "4f", "1/3", "2/3", 0.5692], ["Sb", "2c", "1/3", "2/3", 0.25], ["N", "2a", 0, 0, 0]], "relaxed_in": "r²SCAN", "starting_structure": "a calculated one, made by putting other elements into a structure from the Materials Project or the Crystallography Open Database and relaxing it with the learned potential PET-OMat"}, "values": {"plasma_frequency_eV": 6.49, "rms_fermi_velocity_1e5_m_per_s": 16.9, "resistivity_times_mean_free_path_1e-16_ohm_m2": 19.7, "lowest_plasma_frequency_eV": 0.11, "highest_plasma_frequency_eV": 7.95, "resistivity_times_mean_free_path_along_best_axis_1e-16_ohm_m2": 13.2, "resistivity_times_mean_free_path_along_worst_axis_1e-16_ohm_m2": null}, "ground_state": {"method": "r²SCAN", "program": "dft", "energy_above_hull_meV_per_atom": 33, "magnetic_order": "none"}, "notes_on_the_results": {"notes": ["The plasma frequency is 7.95 eV in the ab plane and 0.11 along c, with a root mean square of 6.49. On their own k-mesh, these sums have 0.094 states per eV and atom at the Fermi level.", "The resistivity times λ is 13.2 × 10⁻¹⁶ Ω m² in the ab plane and 64000 along c, with a harmonic mean of 19.7. A product of over 999 isn't given as a value, since it is only rough, and the k-mesh's noise can make it far too low.", "A plasma frequency under 0.2 eV may be mostly the k-mesh's noise."]}, "run_times": {"this_property": ["r²SCAN single point with band energies, 2 runs (8 atoms, 432 k-points): 12 s (bands at 72 k-points) and 13 s (bands at 132 k-points) on 4 vCPUs (AMD EPYC).", "r²SCAN single point with band energies, 5 runs (8 atoms, 432 k-points): from 7 s (bands at 320 k-points) to 12 s (bands at 770 k-points) on 16 vCPUs (AMD EPYC), summing to 47 s.", "BoltzTraP2, band interpolation and Boltzmann transport, 4 runs (8 atoms, 4 bands): from 8 s (72 irreducible k-points) to 18 s (770 irreducible k-points) on 4 vCPUs (AMD EPYC), summing to 43 s.", "Together these used 17 vCPU-minutes."]}}